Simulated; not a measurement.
{"formula": "Cu(IO3)2", "space_group": "P2_1", "property": "infrared spectrum", "method": {"name": "r²SCAN, from the harmonic vibrations at Γ and the Born charges, with those charges from Berry phases, and with the electronic permittivity in HSE06", "program": "dft", "known_error": "In our tests of r²SCAN on 200 measured infrared and Raman lines of 41 crystals, half of the frequencies were within 1.6% and nine in ten within 7%, soft ones worst, but no intensity was compared with a measurement; none of those tests was on a magnet."}, "notes": ["In our tests HSE06's electronic permittivity was 5% below the measured one in MnO, and 7 to 25% below PBEsol+U's in four oxides.", "By symmetry, the optical modes are 26A + 25B, seen in both Raman and infrared spectra.", "Only a few kinds of bond are examined in naming a mode's motion, so it may also stretch others.", "The lines are at their harmonic, transverse frequencies. Stability away from Γ wasn't calculated. Intensities are areas, averaged over directions and for a mole of the formula as it's written. A relative one has the largest as 100. Brackets give the direction of the field that is absorbed. Only the main shares of the kinetic energy are given.", "The values leave out spin–orbit coupling.", "The remaining notes are on the crystal's structure and ground state.", "r²SCAN can choose the wrong magnetic order, or give one to a crystal that really has none."], "caution": "The crystal's structure or ground state is in some doubt; see the notes after the results.", "structure": {"cell": {"a": 5.598, "b": 5.124, "c": 9.278, "beta": 96.77}, "sites": [["Cu", "2a", 0.2193, 0, 0.2457], ["I", "2a", 0.2573, 0.0842, 0.9018], ["I", "2a", 0.2663, 0.5948, 0.5676], ["O", "2a", 0.0212, 0.7888, 0.6203], ["O", "2a", 0.0893, 0.3176, 0.7761], ["O", "2a", 0.1407, 0.1984, 0.067], ["O", "2a", 0.3477, 0.8019, 0.4189], ["O", "2a", 0.4574, 0.7519, 0.0869], ["O", "2a", 0.4991, 0.725, 0.7052]], "relaxed_in": "r²SCAN", "starting_structure": "a calculated one from the Materials Project"}, "values": {"infrared_active_lines": 51, "strongest_line_cm-1": 715, "its_intensity_km_per_mol": 1254, "total_intensity_km_per_mol": 5621, "highest_polar_longitudinal_frequency_cm-1": 826, "lines": [{"frequency_cm-1": 69, "symmetry": "A (∥ b)", "relative_intensity": 0, "raman_active": true, "kinetic_energy": "I 60%, O 31%"}, {"frequency_cm-1": 70, "symmetry": "B (⊥ b)", "relative_intensity": 0, "raman_active": true, "kinetic_energy": "I 50%, O 38%"}, {"frequency_cm-1": 90, "symmetry": "A (∥ b)", "relative_intensity": 0, "raman_active": true, "kinetic_energy": "Cu 38%, I 35%, O 27%"}, {"frequency_cm-1": 91, "symmetry": "B (⊥ b)", "relative_intensity": 0, "raman_active": true, "kinetic_energy": "Cu 41%, I 39%, O 19%"}, {"frequency_cm-1": 96, "symmetry": "A (∥ b)", "relative_intensity": 0, "raman_active": true, "kinetic_energy": "I 49%, O 32%, Cu 19%"}, {"frequency_cm-1": 102, "symmetry": "B (⊥ b)", "relative_intensity": 1, "raman_active": true, "kinetic_energy": "I 53%, O 32%, Cu 15%"}, {"frequency_cm-1": 110, "symmetry": "A (∥ b)", "relative_intensity": 0, "raman_active": true, "kinetic_energy": "I 60%, O 25%"}, {"frequency_cm-1": 117, "symmetry": "B (⊥ b)", "relative_intensity": 0, "raman_active": true, "kinetic_energy": "I 79%, O 20%"}, {"frequency_cm-1": 121, "symmetry": "A (∥ b)", "relative_intensity": 0, "raman_active": true, "kinetic_energy": "O 49%, I 40%"}, {"frequency_cm-1": 133, "symmetry": "B (⊥ b)", "relative_intensity": 3, "raman_active": true, "kinetic_energy": "O 58%, Cu 28%"}, {"frequency_cm-1": 136, "symmetry": "A (∥ b)", "relative_intensity": 0, "raman_active": true, "kinetic_energy": "O 61%, I 37%"}, {"frequency_cm-1": 146, "symmetry": "A (∥ b)", "relative_intensity": 0, "raman_active": true, "kinetic_energy": "I 59%, O 36%"}, {"frequency_cm-1": 154, "symmetry": "B (⊥ b)", "relative_intensity": 1, "raman_active": true, "kinetic_energy": "O 63%, I 29%"}, {"frequency_cm-1": 159, "symmetry": "B (⊥ b)", "relative_intensity": 0, "raman_active": true, "kinetic_energy": "O 58%, I 37%"}, {"frequency_cm-1": 176, "symmetry": "A (∥ b)", "relative_intensity": 0, "raman_active": true, "kinetic_energy": "O 49%, I 31%, Cu 21%"}, {"frequency_cm-1": 179, "symmetry": "B (⊥ b)", "relative_intensity": 2, "raman_active": true, "kinetic_energy": "O 64%, Cu 20%, I 15%"}, {"frequency_cm-1": 179, "symmetry": "A (∥ b)", "relative_intensity": 0, "raman_active": true, "kinetic_energy": "O 75%, I 20%"}, {"frequency_cm-1": 198, "symmetry": "A (∥ b)", "relative_intensity": 0, "raman_active": true, "kinetic_energy": "O 62%, Cu 25%"}, {"frequency_cm-1": 208, "symmetry": "A (∥ b)", "relative_intensity": 0, "raman_active": true, "kinetic_energy": "O 66%, Cu 24%"}, {"frequency_cm-1": 212, "symmetry": "B (⊥ b)", "relative_intensity": 0, "raman_active": true, "kinetic_energy": "O 72%, I 17%"}, {"frequency_cm-1": 223, "symmetry": "B (⊥ b)", "relative_intensity": 1, "raman_active": true, "kinetic_energy": "O 74%, I 16%"}, {"frequency_cm-1": 223, "symmetry": "A (∥ b)", "relative_intensity": 0, "raman_active": true, "kinetic_energy": "O 66%, Cu 28%"}, {"frequency_cm-1": 231, "symmetry": "B (⊥ b)", "relative_intensity": 2, "raman_active": true, "kinetic_energy": "O 70%, I 17%"}, {"frequency_cm-1": 247, "symmetry": "A (∥ b)", "relative_intensity": 2, "raman_active": true, "kinetic_energy": "O 53%, Cu 35%"}, {"frequency_cm-1": 260, "symmetry": "B (⊥ b)", "relative_intensity": 20, "raman_active": true, "kinetic_energy": "O 54%, Cu 41%"}, {"frequency_cm-1": 278, "symmetry": "A (∥ b)", "relative_intensity": 5, "raman_active": true, "kinetic_energy": "O 86%"}, {"frequency_cm-1": 282, "symmetry": "B (⊥ b)", "relative_intensity": 9, "raman_active": true, "kinetic_energy": "O 66%, Cu 29%"}, {"frequency_cm-1": 319, "symmetry": "A (∥ b)", "relative_intensity": 4, "raman_active": true, "kinetic_energy": "O 92%"}, {"frequency_cm-1": 320, "symmetry": "B (⊥ b)", "relative_intensity": 17, "raman_active": true, "kinetic_energy": "O 83%"}, {"frequency_cm-1": 324, "symmetry": "A (∥ b)", "relative_intensity": 8, "raman_active": true, "kinetic_energy": "O 88%"}, {"frequency_cm-1": 332, "symmetry": "B (⊥ b)", "relative_intensity": 3, "raman_active": true, "kinetic_energy": "O 91%"}, {"frequency_cm-1": 356, "symmetry": "A (∥ b)", "relative_intensity": 14, "raman_active": true, "kinetic_energy": "O 86%"}, {"frequency_cm-1": 359, "symmetry": "B (⊥ b)", "relative_intensity": 9, "raman_active": true, "kinetic_energy": "O 88%"}, {"frequency_cm-1": 368, "symmetry": "A (∥ b)", "relative_intensity": 0, "raman_active": true, "kinetic_energy": "O 89%"}, {"frequency_cm-1": 377, "symmetry": "B (⊥ b)", "relative_intensity": 11, "raman_active": true, "kinetic_energy": "O 87%"}, {"frequency_cm-1": 439, "symmetry": "A (∥ b)", "relative_intensity": 0, "raman_active": true, "kinetic_energy": "O 82%"}, {"frequency_cm-1": 452, "symmetry": "B (⊥ b)", "relative_intensity": 12, "raman_active": true, "kinetic_energy": "O 88%"}, {"frequency_cm-1": 464, "symmetry": "A (∥ b)", "relative_intensity": 16, "raman_active": true, "kinetic_energy": "O 84%"}, {"frequency_cm-1": 473, "symmetry": "B (⊥ b)", "relative_intensity": 3, "raman_active": true, "kinetic_energy": "O 85%"}, {"frequency_cm-1": 669, "symmetry": "B (⊥ b)", "relative_intensity": 75, "raman_active": true, "kinetic_energy": "O 91%", "motion": "stretches I–O"}, {"frequency_cm-1": 676, "symmetry": "A (∥ b)", "relative_intensity": 3, "raman_active": true, "kinetic_energy": "O 89%", "motion": "stretches I–O"}, {"frequency_cm-1": 686, "symmetry": "B (⊥ b)", "relative_intensity": 68, "raman_active": true, "kinetic_energy": "O 89%", "motion": "stretches I–O"}, {"frequency_cm-1": 700, "symmetry": "A (∥ b)", "relative_intensity": 19, "raman_active": true, "kinetic_energy": "O 91%", "motion": "stretches I–O"}, {"frequency_cm-1": 715, "symmetry": "B (⊥ b)", "relative_intensity": 100, "raman_active": true, "kinetic_energy": "O 90%", "motion": "stretches I–O"}, {"frequency_cm-1": 731, "symmetry": "A (∥ b)", "relative_intensity": 2, "raman_active": true, "kinetic_energy": "O 88%", "motion": "stretches I–O"}, {"frequency_cm-1": 746, "symmetry": "A (∥ b)", "relative_intensity": 8, "raman_active": true, "kinetic_energy": "O 89%", "motion": "stretches I–O"}, {"frequency_cm-1": 747, "symmetry": "A (∥ b)", "relative_intensity": 11, "raman_active": true, "kinetic_energy": "O 92%", "motion": "stretches I–O"}, {"frequency_cm-1": 766, "symmetry": "A (∥ b)", "relative_intensity": 5, "raman_active": true, "kinetic_energy": "O 90%", "motion": "stretches I–O"}, {"frequency_cm-1": 777, "symmetry": "B (⊥ b)", "relative_intensity": 0, "raman_active": true, "kinetic_energy": "O 89%", "motion": "stretches I–O"}, {"frequency_cm-1": 782, "symmetry": "B (⊥ b)", "relative_intensity": 3, "raman_active": true, "kinetic_energy": "O 91%", "motion": "stretches I–O"}, {"frequency_cm-1": 794, "symmetry": "B (⊥ b)", "relative_intensity": 6, "raman_active": true, "kinetic_energy": "O 92%", "motion": "stretches I–O"}]}, "ground_state": {"method": "r²SCAN", "program": "dft", "energy_above_hull_meV_per_atom": 0, "magnetic_order": "antiferromagnetic"}, "notes_on_the_results": {"notes": ["The Born charges, as means over directions and each element's atoms, are 2.35 for Cu, 4.07 for I and −1.75 for O. A line's dipole needn't follow from the mean Born charges, since their principal values run from 1.57 to 2.98 for Cu, from 3.05 to 5.21 for I and from −3.66 to −0.69 for O.", "The remaining notes are on the crystal's structure and ground state.", "Without a U, the gap in r²SCAN of a compound with moments on an open d shell can be several times too narrow."]}, "run_times": {"this_property": ["r²SCAN finite-difference Γ-point phonons with their ground state (36 atoms, 50 k-points, spin-polarised): 47 min on 16 vCPUs (Intel Xeon).", "r²SCAN single point with Berry-phase polarisation, 55 runs (36 atoms, 112 k-points, spin-polarised): 68 s to 5.9 min each on 16 vCPUs, summing to 2.7 h.", "HSE06 single point (36 atoms, 18 k-points, spin-polarised): 65 s on 16 vCPUs (AMD EPYC).", "HSE06 DFPT permittivity and Born charges with their ground state (36 atoms, 18 k-points, further k-points of its own for the field's response, spin-polarised): 19 min on 32 vCPUs (Intel Xeon).", "Together these used 66 vCPU-hours."]}}